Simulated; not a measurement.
{"material": "A free film of zinc blende (F-43m) GaN with (110) faces, 3 layers of cations thick, at its crystal's own lattice, bare", "series": ["A free film of zinc blende (F-43m) GaN with (110) faces, at its crystal's own lattice, bare. What changes is the thickness.", "A free film of a compound in the phase zinc blende (F-43m) with (110) faces, 3 layers of cations thick, at its crystal's own lattice, bare. What changes is the compound."], "method": "Plane-wave PAW DFT in VASP 6.6.1, with static nuclei and a 600 eV cutoff, on a neutral periodic film of Ga3N3 with 14 Å of vacuum and a dipole correction. It was cut from the crystal's r²SCAN+rVV10 structure (indexed on a cell of 4.501, 4.501 and 4.501 Å at 90.0°, 90.0° and 90.0°), with a face of 3.183 × 4.501 Å at 90.0°. Energies are on a 5×2 k-mesh that is shifted off Γ. Levels are on a 6×4 one with Γ, which can miss a band's edge, and so are HSE06's energies, as differences from r²SCAN+rVV10's. One-shot HSE06 is HSE06's energy and levels on r²SCAN+rVV10's orbitals, without self-consistency. There is no vibrational energy, substrate or electrode. The learned potential PET-MAD, with an electrostatic term of ours, relaxed 134 arrangements of a face on 1 cut between the layers of cations, with the inside held, and then 10 whole films. With its steps, r²SCAN+rVV10 relaxed 1 structure. No larger cell was searched, and no other phase unless the film fell into it. Every atom was free, with no symmetry. The other functionals' values are single points on that structure and on its crystal's. By our own marks, a film keeps its phase if at most a twentieth of its middle layers' bonds break, as few are new, and as vectors they lie within 0.35 Å of the crystal's on average. A bond that moves by over 1.2 Å counts as broken.", "known_errors": ["r²SCAN+rVV10's bare surface energies, as means over Wulff shapes, against 17 measured on oxides, nearly all by calorimetry on powders: 28% off on average (our mark is 25%), and 7 are too large in size; the changes between them are 79% off (mark 50%), and 37 of 49 go the right way. This missed our marks. The measurements disagree too: monoclinic ZrO2 has 3.45 J/m² by its heat of solution (Radha et al., 2009), and 1.93 by that of adsorbing water (Drazin and Castro, 2015).", "r²SCAN+rVV10's shifts of the outer atoms, against 18 from diffraction on TiO2, Al2O3, MgO and ZnO: 64% off on average (our mark is 40%), and 12 are too large in size; 16 of 18 have the right sign. This missed our marks.", "The crystals' ionisation energies in HSE06, one-shot or self-consistent, against 9 from photoemission on oxides and GaN: 7% off on average (our mark is 10%), and 3 are too large in size; the changes between them are 71% off (mark 50%), and 24 of 27 go the right way. This missed our marks.", "A search with twice the effort, from another seed, found a lower form, by over 0.02 J/m², in 0 of 40 bare films that keep their phase. The largest gain was 0.00 J/m², or 0% of their mean surface energy.", "The records give the forms so found, but a film with no such start may have missed as much.", "In PBEsol, Quantum ESPRESSO's energies for each area differ from VASP's by 1.1% on average, in 82 of our bare films.", "On average over the 22 of our bare GaN films that had both, one-shot HSE06 differs from self-consistent HSE06 by 0.2% in the energy for each area, +0.15 eV (+2.4%) in the ionisation energy and -0.00 eV (-0.1%) in the gap."], "thickness_at_the_crystal's_density_nm": 0.48, "r²SCAN+rVV10_phase": "Of the 4 bonds that its middle has as cut, it has broken 0, and it has made 0 new. As vectors they lie 0.15 Å from the crystal's. The coordination there is 4.0. So it keeps its phase.", "energies": {"about": "The film's energy over that of its crystal, for the area of its two faces, so it's their mean.", "surface_energy_J_per_m2": {"r²SCAN+rVV10": 2.313, "r²SCAN": 2.102, "PBEsol": 2.012, "LDA": 2.209, "one-shot HSE06": 2.017, "HSE06": 2.011, "spread_as_percent_of_the_main_value": 13}, "the_compound's_usual_phase": "wurtzite (P6₃mc)", "the_film's_energy_over_that_phase's_crystal_meV_per_cation": {"r²SCAN+rVV10": 1392.1, "r²SCAN": 1266.5, "PBEsol": 1211.0, "LDA": 1327.9, "one-shot HSE06": 1220.3, "HSE06": 1216.6}, "its_own_crystal's_part_of_that_meV_per_cation": {"r²SCAN+rVV10": 13.6, "r²SCAN": 13.8, "PBEsol": 11.9, "LDA": 11.4, "one-shot HSE06": 17.9, "HSE06": 18.1}}, "r²SCAN+rVV10_stress": {"about": "The film's stress beyond its crystal's, as the mean of its two faces. It's positive where a face would shrink, and x is along the cell's first axis.", "surface_stress_N_per_m": {"xx": -0.65, "yy": 0.76, "xy": 0.0}}, "levels_eV": {"the_top's_vacuum_over_the_bottom's": {"r²SCAN+rVV10": 0.0, "r²SCAN": 0.0, "PBEsol": 0.0, "LDA": 0.0, "HSE06": 0.0}, "about_the_edges": "Against the vacuum beside each face. The film's own edges are its last filled and first empty levels, wherever in the film they lie. The crystal's edges are those of the bulk, placed by the mean potential at the middle layers' cations, so they leave out surface states and confinement.", "the_film's_own_edges": {"r²SCAN+rVV10": {"top": {"ionisation_energy": 5.78, "electron_affinity": 4.23}, "bottom": {"ionisation_energy": 5.78, "electron_affinity": 4.23}, "gap": 1.55}, "one-shot HSE06": {"top": {"ionisation_energy": 6.35, "electron_affinity": 3.97}, "bottom": {"ionisation_energy": 6.35, "electron_affinity": 3.97}, "gap": 2.38}, "HSE06": {"top": {"ionisation_energy": 6.21, "electron_affinity": 3.84}, "bottom": {"ionisation_energy": 6.21, "electron_affinity": 3.83}, "gap": 2.38}}, "the_crystal's_edges": {"r²SCAN+rVV10": {"top": {"ionisation_energy": 5.99, "electron_affinity": 3.89}, "bottom": {"ionisation_energy": 5.99, "electron_affinity": 3.89}, "gap": 2.1}, "one-shot HSE06": {"top": {"ionisation_energy": 6.54, "electron_affinity": 3.58}, "bottom": {"ionisation_energy": 6.54, "electron_affinity": 3.58}, "gap": 2.96}, "HSE06": {"top": {"ionisation_energy": 6.39, "electron_affinity": 3.39}, "bottom": {"ionisation_energy": 6.38, "electron_affinity": 3.39}, "gap": 3.0}}}, "r²SCAN+rVV10_structure": {"about": "Coordinations are Hoppe's effective ones, with their weighted bond lengths. An anion's charge is Bader's, with its hydrogens'. A face's anions are those down to 1.2 Å under its outer layer of cations.", "space_group_within_0.05_A": "Pmm2", "its_cut_leaves_two_like_faces": true, "the_crystal": {"coordination": 4.0, "bond_A": 1.949, "bader_charge_e": 1.61, "anions": ["1 N on 4 cations at 1.95 Å, -1.61 e"]}, "layers_of_cations_from_the_top": {"coordination": [2.9, 4.0, 2.9], "bond_A": [1.876, 1.958, 1.876], "bader_charge_e": [1.5, 1.58, 1.5]}, "spacings_between_them_A": [1.431, 1.434], "their_changes_from_the_crystal's_percent": [-10.1, -9.9], "each_face's_anions_and_any_foreign_ones_inside": {"top": ["1 N on 3 cations at 1.89 Å, -1.51 e"], "bottom": ["1 N on 3 cations at 1.89 Å, -1.51 e"]}, "cell_A": [[3.183, 0.0, 0.0], [0.0, 4.501, 0.0], [0.0, 0.0, 17.3]], "fractional_positions": {"N": "0.4991 0.7444 0.5943; 0.9993 0.2490 0.5000; 0.4993 0.7444 0.4057", "Ga": "0.9991 0.9473 0.5828; 0.4993 0.4931 0.5000; 0.9994 0.9474 0.4171"}}, "run_times": ["a crystal's r²SCAN+rVV10 relaxation in VASP, with steps from PET-MAD, 4 runs (2 to 4 atoms): 209 to 715 s each on 8 vCPUs (AMD EPYC).", "a search of the faces with the learned potential PET-MAD, 2 runs (6 atoms): 53 to 56 s each on 16 vCPUs (Intel Xeon).", "a film's r²SCAN+rVV10 relaxation in VASP, with steps from PET-MAD (6 atoms): 172 s on 8 vCPUs (Intel Xeon).", "a film's single points in VASP, in r²SCAN+rVV10, r²SCAN, PBEsol and the LDA, with Bader's charges by critic2 (6 atoms): 284 s on 8 vCPUs (AMD EPYC).", "a film's one-shot HSE06 single point in VASP, after one in r²SCAN+rVV10 (6 atoms): 166 s on 8 vCPUs (AMD EPYC).", "a film's HSE06 single point in VASP, after one in r²SCAN+rVV10 (6 atoms): 500 s on 16 vCPUs (AMD EPYC).", "a crystal's single points in VASP, in r²SCAN+rVV10, r²SCAN, PBEsol and the LDA, with Bader's charges by critic2, 3 runs (2 to 4 atoms): 138 to 286 s each on 8 vCPUs (AMD EPYC, Intel Xeon).", "a crystal's one-shot HSE06 single point in VASP, after one in r²SCAN+rVV10, 3 runs (2 to 4 atoms): 190 to 320 s each on 8 vCPUs (AMD EPYC, Intel Xeon).", "a crystal's HSE06 single point in VASP, after one in r²SCAN+rVV10, 2 runs (2 atoms): 1,002 to 2,590 s each on 16 vCPUs (AMD EPYC, Intel Xeon).", "a crystal's HSE06 single point in VASP, after one in r²SCAN+rVV10 (4 atoms): 1,666 s on 32 vCPUs (AMD EPYC).", "a crystal's r²SCAN+rVV10 relaxation in VASP, with steps from PET-MAD (8 atoms): 533 s on 16 vCPUs (AMD EPYC)."]}